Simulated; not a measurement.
{"formula": "As2Se3", "space_group": "C2/m", "property": "a dopant's or impurity's charge states, levels and formation energy", "of": {"defect": "Ru on As's site", "site": ["As", "4i", 0.2954, 0, 0.8623]}, "series": ["Guests on As's site in As2Se3 (C2/m)", "Ru on As's site in different crystals"], "results": {"r²SCAN+rVV10": {"method": {"name": "r²SCAN+rVV10 supercell at one k-point, searched from several starting structures in PBEsol, corrected for its size, and set against HSE06's band edges, with the energies of the states that are stable or nearly so from a larger supercell of 100 atoms at four k-points", "program": "VASP 6.6.1 for the supercells and the alignment of the band edges, and our DFT code for the host's permittivities, gap in HSE06 and competing phases, with our own scripts for the search, the relaxations and the size correction", "known_error": "As it's run here, against 33 measured levels of 4d and 5d metals on a site (21 in Si or Ge), this method was 0.18 eV off on average, or 14% of the gap (35% at worst), and mostly too high, where guessing mid-gap is 26% off. Any that it didn't find in the gap (5) count as at its edge. That passed our mark. For impurities of all sorts it missed our pass mark in Ge, since it lacked over a fifth of the levels and it often mistook the change from one guest to another: 29 levels were 24% of the gap off on average, and mostly too high. The tests of the method as it's run here weren't blind: the calculation, and our rules for which values count, were refined after results on those cases had been seen, though nothing was fitted to them. Formation energies were checked only for 8 interstitial 3d metals in Si, and were 0.43 eV (16%) from measured ones on average, and mostly too low.", "formation_energies": "They are VASP's, all lowered by 0.02 eV, which is our DFT code's difference from it on single points at a charge of 0, each with its own elements. That is because VASP's PAW files here are lighter."}, "values": {"host_band_gap_in_HSE06_eV": 1.06, "stable_charges": [1, 0, -1, -3], "further_charges_may_be_stable": true, "transition_levels": [{"charges": "+1/0", "above_valence_band_eV": 0.26, "below_conduction_band_eV": 0.8}, {"charges": "0/-1", "above_valence_band_eV": 0.65, "below_conduction_band_eV": 0.41}, {"charges": "-1/-3", "above_valence_band_eV": 1.0, "below_conduction_band_eV": 0.06}], "formation_energy_with_fermi_level_at_valence_band_top_eV": {"+1": 0.64, "0": 0.9, "-1": 1.55, "-2": 2.88, "-3": 3.55}, "formation_energy_with_fermi_level_in_mid_gap_eV": 0.9, "growth_for_these_energies": {"favours_the_defect": "most", "chemical_potentials_from_elements_at_0_K_eV": {"Ru": -1.42, "As": -0.14}, "in_equilibrium_with": ["solid RuSe₂ from the Materials Project", "solid RuAsSe from our own calculations"]}, "unpaired_electrons": {"+1": 2, "0": 1, "-1": 0, "-3": 0}, "capture_of_a_carrier": {"check_of_the_relaxation_energy": {"method": "r²SCAN+rVV10 in VASP, on its own structures, corrected for each cell's size", "in_the_first_supercell_at_one_k_point_eV": 0.1, "in_100_atoms_with_four_k_points_eV": 0.1}, "charge_before": -1, "captures": "hole", "zero_phonon_line_eV": 0.65, "relaxation_energy_eV": 0.1, "mean_phonon_energy_meV": null, "huang_rhys_factor": null, "classical_barrier_to_nonradiative_capture_eV": null, "emission_peak_if_radiative_eV": 0.55, "emission_width_at_300_K_eV": 0.17}}, "bader_charges": {"method": "Bader's partition of r²SCAN+rVV10's density in our DFT code, on VASP's structures and spins, in units of e. They are usually much smaller than formal charges.", "by_the_cell's_charge": {"+1": {"guest": 0.61, "atom_that_it_replaces": 0.66, "nearest_neighbours": [{"element": "Se", "count": 6, "mean_charge": -0.34, "in_the_perfect_crystal": -0.4}]}, "0": {"guest": 0.55, "atom_that_it_replaces": 0.66, "nearest_neighbours": [{"element": "Se", "count": 6, "mean_charge": -0.37, "in_the_perfect_crystal": -0.4}]}, "−1": {"guest": 0.44, "atom_that_it_replaces": 0.66, "nearest_neighbours": [{"element": "Se", "count": 6, "mean_charge": -0.38, "in_the_perfect_crystal": -0.4}]}, "−3": {"guest": 0.42, "atom_that_it_replaces": 0.66, "nearest_neighbours": [{"element": "Se", "count": 6, "mean_charge": -0.43, "in_the_perfect_crystal": -0.4}]}}}, "second_code": {"method": "Our DFT code repeated the stable states in r²SCAN+rVV10 as single points on VASP's structures and spins, with its own PAW files and its own energies of the elements. It then searched each for a lower electronic state, with the spin free and the atoms held. The structures, the band edges, any change in a larger supercell and any hydrogen-like estimate are taken from the first calculation, so those aren't checked.", "levels_above_valence_band": {"(+1/0)": {"VASP_eV": 0.26, "dft_eV": 0.26, "difference_as_percent_of_the_gap": -0.3}, "(0/−1)": {"VASP_eV": 0.65, "dft_eV": 0.66, "difference_as_percent_of_the_gap": 1.0}, "(−1/−3)": {"VASP_eV": 1.0, "dft_eV": 1.0, "difference_as_percent_of_the_gap": -0.1}}, "formation_energy_from_the_elements_in_mid_gap": {"VASP_eV": -0.36, "dft_eV": -0.38, "difference_as_percent": -5.2}, "search_by_charge": {"+1": "It found no state more than 0.05 eV lower.", "0": "It found no state more than 0.05 eV lower.", "−1": "It found no state more than 0.05 eV lower.", "−3": "It found no state more than 0.05 eV lower."}}, "g0w0": {"method": "Our DFT code ran G₀W₀ from r²SCAN, without spin–orbit coupling, on the host's own cell, with a k-mesh of 7×4×3, and on the defect's closed shells, with the supercell's 50 sites and one k-point. A closed shell's quasiparticle gives the level with the atoms held, and our own code corrects that for the cell's size, taking its charge as a point. VASP's energy of the relaxation that follows is added where an electron leaves, and subtracted where one arrives. A level that takes several electrons at once is the mean of its steps. These levels weren't converged in the cell's size or checked against measurements, and a d or f level can depend strongly on the functional from which G₀W₀ starts.", "host's_gap_eV": 1.04, "levels": {"(0/−1)": {"r²SCAN+rVV10's_level_as_percent_of_HSE06's_gap": 61, "G₀W₀'s_level_above_its_valence_band_eV": 0.66, "as_percent_of_its_gap": 63, "steps": [{"from_charge": -1, "to_charge": 0, "G₀W₀'s_level_with_the_atoms_held_eV": 0.49, "r²SCAN+rVV10's_relaxation_energy_eV": 0.1, "change_in_a_larger_supercell_eV": 0.07}]}}}}, "HSE06": {"method": {"name": "HSE06 supercell at one k-point, with the atoms relaxed from where r²SCAN+rVV10 left them after a search in PBEsol, and corrected for its size, with r²SCAN+rVV10's changes of energy in a larger supercell of 100 atoms at four k-points", "program": "Our DFT code, after the semilocal runs in VASP 6.6.1, with our own scripts for the search, the relaxations and the size correction", "known_error": "As it's run here, against 33 measured levels of 4d and 5d metals on a site (21 in Si or Ge), this method was 0.12 eV off on average, or 10% of the gap (32% at worst), and mostly too high, where guessing mid-gap is 26% off. Any that it didn't find in the gap (6) count as at its edge. That passed our mark. For impurities of all sorts it missed our pass mark in Ge, since it lacked over a fifth of the levels and it often mistook the change from one guest to another: 30 levels were 24% of the gap off on average, and mostly too high. The tests of the method as it's run here weren't blind: the calculation, and our rules for which values count, were refined after results on those cases had been seen, though nothing was fitted to them."}, "values": {"host_band_gap_eV": 1.02, "stable_charges": null, "transition_levels": [{"charges": "+1/0", "above_valence_band_eV": null, "below_conduction_band_eV": null}, {"charges": "0/-1", "above_valence_band_eV": 0.63, "below_conduction_band_eV": 0.39}, {"charges": "-1/-3", "above_valence_band_eV": 1.02, "below_conduction_band_eV": 0.0}], "capture_of_a_carrier": {"check_of_the_relaxation_energy": {"method": "r²SCAN+rVV10 in VASP, on its own structures, corrected for each cell's size", "in_the_first_supercell_at_one_k_point_eV": 0.1, "in_100_atoms_with_four_k_points_eV": 0.1}, "charge_before": -1, "captures": "hole", "zero_phonon_line_eV": 0.63, "relaxation_energy_eV": 0.12, "mean_phonon_energy_meV": null, "huang_rhys_factor": null, "classical_barrier_to_nonradiative_capture_eV": null, "emission_peak_if_radiative_eV": 0.51, "emission_width_at_300_K_eV": 0.18}}}, "DD-RSH-CAM": {"method": {"name": "DD-RSH-CAM supercell at one k-point, with the atoms relaxed from where r²SCAN+rVV10 left them after a search in PBEsol, and corrected for its size, with r²SCAN+rVV10's changes of energy in a larger supercell of 100 atoms at four k-points", "program": "Our DFT code, after the semilocal runs in VASP 6.6.1, with our own scripts for the search, the relaxations and the size correction", "known_error": "As it's run here, against 31 measured levels of 4d and 5d metals on a site (21 in Si or Ge), this method was 0.17 eV off on average, or 13% of the gap (32% at worst), and mostly too high, where guessing mid-gap is 25% off. Any that it didn't find in the gap (6) count as at its edge. That passed our mark. It gave no value for 2 more. For impurities of all sorts it missed our pass mark in Ge, since it lacked over a fifth of the levels and it often mistook the change from one guest to another: 30 levels were 23% of the gap off on average, and mostly too high. The tests of the method as it's run here weren't blind: the calculation, and our rules for which values count, were refined after results on those cases had been seen, though nothing was fitted to them."}, "values": {"host_band_gap_eV": 0.94, "stable_charges": null, "transition_levels": [{"charges": "+1/0", "above_valence_band_eV": null, "below_conduction_band_eV": null}, {"charges": "0/-1", "above_valence_band_eV": 0.57, "below_conduction_band_eV": 0.36}], "capture_of_a_carrier": {"check_of_the_relaxation_energy": {"method": "r²SCAN+rVV10 in VASP, on its own structures, corrected for each cell's size", "in_the_first_supercell_at_one_k_point_eV": 0.1, "in_100_atoms_with_four_k_points_eV": 0.1}, "charge_before": -1, "captures": "hole", "zero_phonon_line_eV": 0.57, "relaxation_energy_eV": 0.12, "mean_phonon_energy_meV": null, "huang_rhys_factor": null, "classical_barrier_to_nonradiative_capture_eV": null, "emission_peak_if_radiative_eV": 0.45, "emission_width_at_300_K_eV": 0.19}}}}, "agreement": "This defect has no settled list of stable charges in HSE06 or DD-RSH-CAM, so the functionals aren't compared on those, or on whether it has donor or acceptor levels. Of the levels that can be compared, (−1/−3) differs most: r²SCAN+rVV10 and HSE06 put it 94% and 100% of the way up their gaps, and differ by 6% of the gap. Levels that aren't settled in HSE06 and DD-RSH-CAM are left out of this comparison, and may differ more. These results aren't independent: the hybrids start from r²SCAN+rVV10's structures and spins, or from each other's, and try no other charge, and r²SCAN+rVV10 takes HSE06's band edges.", "formation_energy_from_the_elements_in_mid_gap": {"about": "The guest comes from its element at 0 K, and any atom that it replaces returns to its own, so no compound limits their chemical potentials. The Fermi level is in the middle of HSE06's gap, and each method has its own lowest charge there. The elements have r²SCAN's structures and magnetic orders in each method, but for weak moments and moves worth under 0.05 eV, and any change that r²SCAN found in a larger supercell is added in each. Unless it's noted otherwise, the r²SCAN and rev-vdW-DF2 values are VASP's, shifted by our DFT code's difference from it on single points in r²SCAN. The HSE06 value comes from the same code and supercells as its levels, with no dispersion forces. The rev-vdW-DF2 value comes from single points in VASP on r²SCAN's structures and spins, at each charge within 0.5 eV of the lowest in r²SCAN. HSE06's and rev-vdW-DF2's formation energies haven't been checked against measurements.", "r²SCAN+rVV10": {"program": "VASP, shifted towards our DFT code", "charge": 0, "energy_eV": -0.38}, "HSE06": {"no_value": "It isn't settled in this method."}, "rev-vdW-DF2": {"program": "VASP, shifted towards our DFT code", "charge": 0, "energy_eV": 0.07}, "agreement": {"on_the_sign": "too near zero to tell", "spread_eV": 0.45, "spread_as_percent_of_the_mean_size": 200}}, "explaining_quantities": {"about": "These are for the first supercell, and the charges that came out stable, except those whose energy is only an estimate. Each functional relaxes from the last one's structure, and stops once it's predicted to gain under 8 meV more (16 in r²SCAN, after its first step), so distances may be a few hundredths of an Å off its own minimum, or still the last one's. One k-point can split bonds that should be equal, by as much as 6% for a soft centre in a narrow gap, and so a splitting of that size doesn't show a real distortion. A guest's move off its site may be false too. Orbitals are Kohn–Sham ones at the supercell's one k-point, which misses the band edges, and count from that functional's own valence-band top with no correction for the cell's charge, so they aren't transition levels. The nearest atoms needn't all be bonded.", "host_band_edges_on_r²SCAN+rVV10's_structure_with_the_mean_potentials_aligned": {"r²SCAN+rVV10": {"valence_band_top_eV": 0.0, "conduction_band_bottom_eV": 0.74}, "HSE06": {"valence_band_top_eV": -0.15, "conduction_band_bottom_eV": 0.91}}, "host_static_permittivity_in_r²SCAN_principal_values": [13.2, 77.5, 100.7], "r²SCAN+rVV10": {"moments_and_shares": "within VASP's atomic spheres", "nearest_atoms_of_the_replaced_atom_Å": {"Se": [2.53, 2.61, 2.61, 2.76, 2.76, 2.83]}, "by_charge": {"+1": {"nearest_atoms_Å": {"Se": [2.46, 2.51, 2.51, 2.51, 2.51, 2.52]}, "guest_off_its_site_Å": 0.16, "largest_move_of_a_host_atom_Å": 0.22, "the_cell's_moment_μB": 2, "moment_on_the_guest_μB": 0.87, "highest_filled_orbital": {"eV": 0.01, "percent_on_the_guest": 34}, "lowest_empty_orbital": {"eV": 0.22, "percent_on_the_guest": 37}}, "0": {"nearest_atoms_Å": {"Se": [2.49, 2.49, 2.49, 2.51, 2.53, 2.53]}, "guest_off_its_site_Å": 0.19, "largest_move_of_a_host_atom_Å": 0.23, "the_cell's_moment_μB": 1, "moment_on_the_guest_μB": 0.61, "highest_filled_orbital": {"eV": 0.11, "percent_on_the_guest": 35}, "lowest_empty_orbital": {"eV": 0.46, "percent_on_the_guest": 57}}, "-1": {"nearest_atoms_Å": {"Se": [2.47, 2.49, 2.49, 2.51, 2.52, 2.52]}, "guest_off_its_site_Å": 0.2, "largest_move_of_a_host_atom_Å": 0.25, "the_cell's_moment_μB": 0, "highest_filled_orbital": {"eV": 0.34, "percent_on_the_guest": 56}, "lowest_empty_orbital": {"eV": 1.02, "percent_on_the_guest": 3}}, "-3": {"nearest_atoms_Å": {"Se": [2.43, 2.49, 2.5, 2.53, 2.53, 2.53]}, "guest_off_its_site_Å": 0.26, "largest_move_of_a_host_atom_Å": 0.53, "the_cell's_moment_μB": 0, "highest_filled_orbital": {"eV": 0.4, "percent_on_the_guest": 39}, "lowest_empty_orbital": {"eV": 1.04, "percent_on_the_guest": 5}}}}, "HSE06": {"moments_and_shares": "Hirshfeld's and Voronoi's, in our DFT code", "nearest_atoms_of_the_replaced_atom_Å": {"Se": [2.51, 2.6, 2.6, 2.76, 2.76, 2.83]}, "by_charge": {"+2": {"is_settled": false, "nearest_atoms_Å": {"Se": [2.4, 2.48, 2.49, 2.53, 2.54, 2.54]}, "guest_off_its_site_Å": 0.09, "largest_move_of_a_host_atom_Å": 0.24, "the_cell's_moment_μB": 3, "moment_on_the_guest_μB": 0.99, "highest_filled_orbital": {"eV": -0.08, "percent_on_the_guest": 3}, "lowest_empty_orbital": {"eV": 0.43, "percent_on_the_guest": 17}}, "+1": {"is_settled": false, "nearest_atoms_Å": {"Se": [2.47, 2.5, 2.51, 2.51, 2.52, 2.52]}, "guest_off_its_site_Å": 0.16, "largest_move_of_a_host_atom_Å": 0.21, "the_cell's_moment_μB": 2, "moment_on_the_guest_μB": 0.85, "highest_filled_orbital": {"eV": -0.09, "percent_on_the_guest": 4}, "lowest_empty_orbital": {"eV": 0.4, "percent_on_the_guest": 21}}, "0": {"is_settled": false, "nearest_atoms_Å": {"Se": [2.49, 2.5, 2.5, 2.51, 2.52, 2.52]}, "guest_off_its_site_Å": 0.19, "largest_move_of_a_host_atom_Å": 0.23, "the_cell's_moment_μB": 1, "moment_on_the_guest_μB": 0.67, "highest_filled_orbital": {"eV": -0.02, "percent_on_the_guest": 9}, "lowest_empty_orbital": {"eV": 0.94, "percent_on_the_guest": 43}}, "-1": {"is_settled": false, "nearest_atoms_Å": {"Se": [2.46, 2.5, 2.5, 2.51, 2.52, 2.52]}, "guest_off_its_site_Å": 0.22, "largest_move_of_a_host_atom_Å": 0.25, "the_cell's_moment_μB": 0, "highest_filled_orbital": {"eV": 0.18, "percent_on_the_guest": 33}, "lowest_empty_orbital": {"eV": 1.38, "percent_on_the_guest": 1}}, "-3": {"is_settled": false, "nearest_atoms_Å": {"Se": [2.45, 2.49, 2.5, 2.51, 2.51, 2.52]}, "guest_off_its_site_Å": 0.29, "largest_move_of_a_host_atom_Å": 0.6, "the_cell's_moment_μB": 0, "highest_filled_orbital": {"eV": 0.3, "percent_on_the_guest": 17}, "lowest_empty_orbital": {"eV": 1.4, "percent_on_the_guest": 2}}}}, "DD-RSH-CAM": {"moments_and_shares": "Hirshfeld's and Voronoi's, in our DFT code", "nearest_atoms_of_the_replaced_atom_Å": {"Se": [2.52, 2.6, 2.6, 2.76, 2.76, 2.82]}, "by_charge": {"+2": {"is_settled": false, "nearest_atoms_Å": {"Se": [2.43, 2.49, 2.49, 2.53, 2.54, 2.54]}, "guest_off_its_site_Å": 0.11, "largest_move_of_a_host_atom_Å": 0.22, "the_cell's_moment_μB": 3, "moment_on_the_guest_μB": 1.03, "highest_filled_orbital": {"eV": -0.08, "percent_on_the_guest": 2}, "lowest_empty_orbital": {"eV": 0.34, "percent_on_the_guest": 13}}, "+1": {"is_settled": false, "nearest_atoms_Å": {"Se": [2.48, 2.51, 2.51, 2.51, 2.52, 2.52]}, "guest_off_its_site_Å": 0.16, "largest_move_of_a_host_atom_Å": 0.21, "the_cell's_moment_μB": 2, "moment_on_the_guest_μB": 0.89, "highest_filled_orbital": {"eV": -0.1, "percent_on_the_guest": 2}, "lowest_empty_orbital": {"eV": 0.33, "percent_on_the_guest": 15}}, "0": {"is_settled": false, "nearest_atoms_Å": {"Se": [2.5, 2.51, 2.51, 2.52, 2.53, 2.53]}, "guest_off_its_site_Å": 0.19, "largest_move_of_a_host_atom_Å": 0.22, "the_cell's_moment_μB": 1, "moment_on_the_guest_μB": 0.73, "highest_filled_orbital": {"eV": -0.04, "percent_on_the_guest": 6}, "lowest_empty_orbital": {"eV": 0.97, "percent_on_the_guest": 40}}, "-1": {"is_settled": false, "nearest_atoms_Å": {"Se": [2.48, 2.51, 2.51, 2.51, 2.53, 2.53]}, "guest_off_its_site_Å": 0.19, "largest_move_of_a_host_atom_Å": 0.26, "the_cell's_moment_μB": 0, "highest_filled_orbital": {"eV": 0.06, "percent_on_the_guest": 28}, "lowest_empty_orbital": {"eV": 1.28, "percent_on_the_guest": 1}}}}}, "structure": {"host": {"relaxed_in": "r²SCAN+rVV10", "relaxed_by": "our DFT code", "cell": {"a": 13.681, "b": 3.733, "c": 9.505, "beta": 94.74}, "sites": [["As", "4i", 0.1153, 0, 0.4327], ["As", "4i", 0.2954, 0, 0.8623], ["Se", "4i", 0.131, 0, 0.966], ["Se", "4i", 0.2728, 0, 0.3345], ["Se", "4i", 0.4666, 0, 0.7111]], "starting_structure": "a measured one from the Crystallography Open Database"}, "defect_in_r²SCAN+rVV10": {"supercell_vectors_Å": [[-0.808, 0.0, 9.471], [6.841, -9.333, 0.016], [6.841, 9.333, 0.016]], "the_16_nearest_atoms_from_the_guest_by_charge_Å": {"+1": [["Se", -2.15, 0.01, 1.19], ["Se", 0.82, -1.74, 1.61], ["Se", -0.7, -1.77, -1.63], ["Se", -0.7, 1.78, -1.63], ["Se", 0.82, 1.76, 1.6], ["Se", 2.22, 0.0, -1.21], ["As", 1.49, -1.92, -2.69], ["As", 1.49, 1.93, -2.69], ["As", -1.43, -1.86, 2.78], ["As", -1.43, 1.87, 2.78], ["As", -0.02, -3.76, 0.17], ["As", -0.02, 3.77, 0.17], ["As", -2.14, 0.0, -3.94], ["Se", -2.34, -3.67, 1.16], ["Se", -2.34, 3.68, 1.17], ["Se", 2.43, -3.74, -1.27]], "0": [["Se", 2.16, 0.0, -1.24], ["Se", -0.73, -1.76, -1.61], ["Se", -0.73, 1.76, -1.61], ["Se", -2.22, 0.0, 1.18], ["Se", 0.77, -1.75, 1.65], ["Se", 0.77, 1.75, 1.65], ["As", 1.46, -1.94, -2.7], ["As", 1.46, 1.94, -2.7], ["As", -1.49, -1.83, 2.77], ["As", -1.48, 1.83, 2.77], ["As", -0.03, 3.74, 0.18], ["As", -0.03, -3.74, 0.18], ["As", -2.19, 0.0, -3.91], ["Se", -2.36, 3.69, 1.17], ["Se", -2.36, -3.69, 1.17], ["Se", 2.4, 3.76, -1.28]], "-1": [["Se", 2.14, 0.0, -1.22], ["Se", -0.71, 1.77, -1.6], ["Se", -0.71, -1.77, -1.6], ["Se", -2.21, 0.0, 1.18], ["Se", 0.76, -1.74, 1.66], ["Se", 0.76, 1.74, 1.66], ["As", -1.48, -1.82, 2.78], ["As", -1.48, 1.82, 2.78], ["As", 1.48, -1.95, -2.7], ["As", 1.48, 1.95, -2.7], ["As", -0.01, 3.71, 0.19], ["As", -0.01, -3.72, 0.19], ["As", -2.18, 0.0, -3.87], ["Se", -2.35, 3.69, 1.17], ["Se", -2.35, -3.7, 1.17], ["Se", 2.43, 3.76, -1.27]], "-3": [["Se", 2.12, 0.01, -1.19], ["Se", -0.7, -1.74, -1.65], ["Se", -1.03, 1.81, -1.39], ["Se", 0.75, 1.79, 1.62], ["Se", 0.77, -1.75, 1.66], ["Se", -2.21, 0.02, 1.25], ["As", -0.18, 3.6, 0.06], ["As", -1.5, -1.84, 2.73], ["As", 1.48, -1.96, -2.71], ["As", -1.46, 1.85, 2.84], ["As", -0.11, -3.74, 0.25], ["As", 1.71, 1.94, -2.81], ["As", -2.01, 0.02, -3.81], ["Se", -2.41, -3.6, 1.16], ["Se", -2.42, 3.75, 1.28], ["Se", 2.35, 3.79, -1.3]]}}}, "notes": {"on all the methods": ["Charges from +3 to −3 were calculated, in a supercell of 50 atoms whose images lie 9.5 Å apart. There, at one mean-value k-point, away from Γ, VASP relaxed 142 defect structures with PBEsol, and then, with r²SCAN+rVV10, the best at each charge that the defect held. A relaxation stops, often at its first step in the second functional, once it is predicted to gain under 4 meV more in the first or 8 meV in the second (16 after its first step), and that gain is counted. One that runs out of steps may have up to 50 meV left. The size correction (after Kumagai and Oba) uses a static permittivity of 13 to 101 by axis. Of the structures in PBEsol, 56 began from random distortions on the reported site, at charges of +2, +1, 0, −1, −2 and −3, and ten of these came to no usable end. Where PBEsol left other forms near the best there, the lowest few were relaxed in r²SCAN+rVV10 too. That stage found no clearly lower state that is counted. Since the first supercell's size can decide between close structures, two more of them, at a charge of −3, were relaxed in r²SCAN+rVV10 in a larger one too. No clearly lower state came of that. Each of two sites of As had its own search through the charges. The numbers here are for the site As2, on which the defect costs least in r²SCAN+rVV10, to within 0.05 eV, at a charge of 0.", "The levels on the other site are only for information, and are from r²SCAN+rVV10's energies in the first supercell, counted from HSE06's valence-band top. On As1 it costs 0.65 eV more in mid-gap, and has (+2/+1) at 0.08 eV; (+1/−2) at 0.39 eV; (−2/−3) at 0.60 eV, though not all of that is settled.", "Only the nearest neighbours are listed, so longer bonds may be left out.", "An element's sites are numbered in the order in which the structure lists them.", "Every value leaves out spin–orbit coupling, which in r²SCAN+rVV10 hardly changes the host's gap.", "The host was relaxed with its symmetry kept. On a coarser k-mesh that both codes took, VASP's gap with the supercell's PAW files differs from our DFT code's in HSE06 by −0.013 eV (−1.2%), and in DD-RSH-CAM by +0.009 eV (+0.9%).", "DD-RSH-CAM's share of exact exchange comes from the electronic permittivity in r²SCAN, and wasn't made self-consistent. Fitted to the screening in the random-phase approximation on r²SCAN's bands, its inverse range is 1.22 Å⁻¹.", "The search can still miss a lower structure. In 91 settled defects of a random sample, twelve further random starting structures at each charge that they held lowered the least energy at some Fermi level by over 0.1 eV in 11, in r²SCAN's first supercell. The median of those falls was 0.4 eV (17% of the gap), and the largest 1.9 eV. Counting unstable charges too, 27 of 424 states fell by over 0.1 eV. This record's values include no such further random structures.", "To scale any error here, 0.1 eV is 9.4% of this crystal's gap in HSE06. The tests and other runs of ours that the methods' notes cite mostly used earlier builds of the programs."], "on r²SCAN+rVV10": ["Aligned by the mean electrostatic potential, HSE06's valence-band top lies 0.15 eV below r²SCAN+rVV10's, and its conduction-band bottom 0.17 eV above r²SCAN+rVV10's, whose gap is 0.74 eV with the supercell's settings. Unless it is said below, a deep level stays put while those edges move, so its depth changes by that edge's shift.", "With r²SCAN+rVV10, VASP also relaxed the states that are stable or nearly so in a larger supercell, of 100 atoms whose images lie 13.7 Å apart, and corrected them likewise. That changed their energies by +0.22 eV at +1, +0.20 eV at 0, +0.27 eV at −1, +0.33 eV at −2 and +0.38 eV at −3. In that cell they and the perfect crystal were last relaxed with four k-points in place of one, which by itself changed their energies by up to 0.07 eV, except that a state with a trapped or a widely spread carrier kept one, and takes that change from a state without it. The results include those changes, while the structures and the relaxation that follows a capture are the first cell's. Any other charge takes the change of the nearest one that was repeated. Counting from the valence-band top, the first cell alone gave (+1/0) at 0.29 eV; (0/−1) at 0.58 eV; (−1/−3) at 0.94 eV. A still larger cell might move the formation energy by up to as much again, either way.", "The level (−1/−3) takes more than one electron at once (negative U), and there the charge −2 lies 0.33 eV higher.", "At a charge of −1, it has 6 Se at 2.47 to 2.52 Å, where As had 6 Se at 2.53 to 2.85 Å. At a charge of 0, with one unpaired electron and 70% of the atoms' spin on one Ru, it has 6 Se at 2.49 to 2.53 Å, where As had 6 Se at 2.53 to 2.85 Å. At a charge of +1, with two unpaired electrons and 54% of the atoms' spin on one Ru, it has 6 Se at 2.46 to 2.52 Å, where As had 6 Se at 2.53 to 2.85 Å. At a charge of −3, it has 6 Se at 2.43 to 2.53 Å, where As had 6 Se at 2.53 to 2.85 Å, and lies 0.3 Å off the site.", "At a charge of −1 the defect can capture a hole from the valence-band top, which frees 0.65 eV. The atoms then move, by 1.2 amu^½ Å in mass-weighted distance, and give 0.10 eV to phonons, so the emission peaks at 0.55 eV. Of that relaxation, 0.06 eV is the correction for the cell's size, mostly for the ions' polarisation beyond it. The motion and its forces are only those within the cell. They relax too little within the cell for the phonons' energy to be told from noise, but by a classical estimate the band is 0.17 eV wide at half its height at 300 K. As it came, that energy is 21 meV, for a Huang–Rhys factor of 4.7, which is only for information. The two states' parabolas cross 0.78 eV up, which is the classical barrier to capture without light. Any error in HSE06's gap passes into these energies. This isn't the light of a transition within Ru's own d or f shells, which wasn't calculated. With so little relaxation the barrier can't be told from noise either. In our tests of an earlier version of this method in GaN, emission peaks were 0.15 to 0.9 eV too low, or 4 to 26% of its gap.", "Where Ru has a partly filled d or f shell, its levels are less sure, since r²SCAN misplaces such a shell. That near the conduction-band bottom, and at so high a charge, (−1/−3) may not lie in the gap at all, given the error of the correction for the cell's size.", "These further numbers aren't settled. A state at a charge of +2 isn't counted, since a carrier is too loosely held for this method to be trusted on its energy. If it is counted, then by r²SCAN+rVV10's own states, at +3, +2, +1, 0, −1, −2 and −3, (+2/+1) lies 0.03 eV above the valence-band top. A carrier in a wide orbital is counted from its band edge there, and moves with it from r²SCAN to HSE06. The energy of so spread a hole depends on the cell. At its one k-point, the perfect crystal's highest filled level lies 0.14 eV below the valence-band top.", "The level (−1/−3) lies inside r²SCAN's own conduction band, and would leave the gap if it moved with that edge to HSE06's. By this method, the last two electrons at a charge of −3 leave the spin as it was, and this Ru's bonds about as long. So they may be a pair that the perfect crystal would trap too, which wasn't calculated, and that charge may not be the defect's own.", "The chemical potentials rest on energies at 0 K in r²SCAN+rVV10, by our DFT code, of the elements, the host and any competing phases, each relaxed within its symmetry and searched for lower magnetic states in small cells. Those phases were picked from lists of known and predicted crystals by earlier calculations and learned potentials' estimates, so one may have been missed. Unmeasured cells that seem to be only the host with a little of the guest weren't counted.", "The potentials depend on a compound of which our lists have no measured structure. If it isn't really so stable, the defect would usually cost less."], "on HSE06": ["Our DFT code then relaxed the perfect cell and seven of the defect's structures in HSE06, on the same lattice but without dispersion forces. The perfect cell's atoms moved by up to 0.03 Å, which gained 0.09 eV, and the defect's structures were given the same moves beforehand. The valence-band top and the gap of 1.02 eV are HSE06's by our DFT code for the crystal's own cell, whose atoms were relaxed likewise, but on a k-mesh and with its symmetry kept. That narrowed the gap by 0.04 eV.", "A carrier is widely spread in the hybrid. In so small a cell such a hole's exchange with itself and the size correction tend to make its level too deep, and it may really be shallow. The levels beside a charge of +1 aren't settled. The levels beside a charge of +2 aren't settled.", "A charge of +2 isn't counted, since its last carriers are probably the band's own, which only so small a cell holds near the defect.", "At each structure's end our DFT code searched for a lower electronic state, with the net spin free. The atoms were held in that search, so it can miss a state that is lower only once they have moved. For the states that count it found none more than 0.03 eV lower.", "With r²SCAN+rVV10, VASP also relaxed the states that are stable or nearly so in a larger supercell, of 100 atoms whose images lie 13.7 Å apart, and corrected them likewise. That changed their energies by +0.22 eV at +1, +0.20 eV at 0, +0.27 eV at −1, +0.33 eV at −2 and +0.38 eV at −3. In that cell they and the perfect crystal were last relaxed with four k-points in place of one, which by itself changed their energies by up to 0.07 eV, except that a state with a trapped or a widely spread carrier kept one, and takes that change from a state without it. HSE06 wasn't run in that cell, and its energies at those charges are given the same changes. Any other charge takes the change of the nearest one that was repeated.", "As the Fermi level rises through the gap, the defect's charge seems to go from +2 to +1, then 0, then −1, then −3. (+2/+1) isn't settled, and came out 0.10 eV above the valence-band top and 0.93 eV below the conduction-band bottom. (+1/0) isn't settled, and came out 0.12 eV above the valence-band top and 0.90 eV below the conduction-band bottom. (0/−1) lies 0.63 eV above the valence-band top and 0.39 eV below the conduction-band bottom. (−1/−3) lies 1.02 eV above the valence-band top and 0.00 eV below the conduction-band bottom. It takes more than one electron at once (negative U), and there the charge −2 lies 0.22 eV higher.", "Counting from the valence-band top, the study from r²SCAN+rVV10's energies, in HSE06's gap of 1.06 eV on r²SCAN's structure, has (+1/0) at 0.26 eV; (0/−1) at 0.65 eV; (−1/−3) at 1.00 eV.", "At a charge of −1, it has 6 Se at 2.46 to 2.52 Å, where As had 6 Se at 2.51 to 2.85 Å. At a charge of 0, with one unpaired electron and 65% of the atoms' spin on one Ru, it has 6 Se at 2.49 to 2.52 Å, where As had 6 Se at 2.51 to 2.85 Å. At a charge of +1, with two unpaired electrons and 43% of the atoms' spin on one Ru, it has 6 Se at 2.47 to 2.52 Å, where As had 6 Se at 2.51 to 2.85 Å. At a charge of −3, it has 6 Se at 2.45 to 2.52 Å, where As had 6 Se at 2.51 to 2.85 Å, and lies 0.3 Å off the site. At a charge of +2, with three unpaired electrons and 33% of the atoms' spin on one Ru, it has 6 Se at 2.40 to 2.54 Å, where As had 6 Se at 2.51 to 2.85 Å.", "The defect's own relaxation in HSE06 gained 0.02 eV at +2, 0.03 eV at +1, 0.02 eV at 0, 0.03 eV at −1, 0.08 eV at −2 and 0.08 eV at −3. At a charge of +2 and +1 a carrier has a wide orbital, which in so small a cell gains up to 0.11 eV too much by exchange with itself, so it may be bound that much less.", "At a charge of −1 the defect can capture a hole from the valence-band top, which frees 0.63 eV. The atoms then move, by 1.5 amu^½ Å in mass-weighted distance, and give 0.12 eV to phonons, so the emission peaks at 0.51 eV. Of that relaxation, 0.07 eV is the correction for the cell's size, mostly for the ions' polarisation beyond it. The motion and its forces are only those within the cell. They relax too little within the cell for the phonons' energy to be told from noise, but by a classical estimate the band is 0.18 eV wide at half its height at 300 K. As it came, that energy is 22 meV, for a Huang–Rhys factor of 5.4, which is only for information. The two states' parabolas cross 0.55 eV up, which is the classical barrier to capture without light. Any error in HSE06's gap passes into these energies. This isn't the light of a transition within Ru's own d or f shells, which wasn't calculated. With so little relaxation the barrier can't be told from noise either. This hybrid's light, as it's calculated here, wasn't checked against measurement.", "Where Ru has a partly filled d or f shell, its levels are less sure, since its starting structures and spins come from semilocal functionals, and a hybrid too can misplace such a shell. That near the valence-band top, and at so high a charge, (+2/+1) may not lie in the gap at all, given the error of the correction for the cell's size. That near the conduction-band bottom, and at so high a charge, (−1/−3) may not lie in the gap at all, given the error of the correction for the cell's size.", "In the study in r²SCAN, the last two electrons at a charge of −3 leave the spin as it was, and this Ru's bonds about as long. So they may be a pair that the perfect crystal would trap too, which wasn't calculated, and that charge may not be the defect's own."], "on DD-RSH-CAM": ["Our DFT code then relaxed the perfect cell and seven of the defect's structures in DD-RSH-CAM, on the same lattice but without dispersion forces. The perfect cell's atoms moved by up to 0.02 Å, which gained 0.05 eV, and the defect's structures were given the same moves beforehand. The valence-band top and the gap of 0.94 eV are DD-RSH-CAM's by our DFT code for the crystal's own cell, whose atoms were relaxed likewise, but on a k-mesh and with its symmetry kept. That narrowed the gap by 0.02 eV. DD-RSH-CAM's share of exact exchange falls from 100% at short range to 6% at long range, which is the inverse of the crystal's electronic permittivity, and is half way between at 0.4 Å.", "A carrier is widely spread in the hybrid. In so small a cell such a hole's exchange with itself and the size correction tend to make its level too deep, and it may really be shallow. The levels beside a charge of +1 aren't settled. The levels beside a charge of +2 aren't settled.", "A charge of +2 isn't counted, since its last carriers are probably the band's own, which only so small a cell holds near the defect.", "At each structure's end our DFT code searched for a lower electronic state, with the net spin free. The atoms were held in that search, so it can miss a state that is lower only once they have moved. For the states that count it found none more than 0.03 eV lower.", "With r²SCAN+rVV10, VASP also relaxed the states that are stable or nearly so in a larger supercell, of 100 atoms whose images lie 13.7 Å apart, and corrected them likewise. That changed their energies by +0.22 eV at +1, +0.20 eV at 0, +0.27 eV at −1, +0.33 eV at −2 and +0.38 eV at −3. In that cell they and the perfect crystal were last relaxed with four k-points in place of one, which by itself changed their energies by up to 0.07 eV, except that a state with a trapped or a widely spread carrier kept one, and takes that change from a state without it. DD-RSH-CAM wasn't run in that cell, and its energies at those charges are given the same changes. Any other charge takes the change of the nearest one that was repeated.", "As the Fermi level rises through the gap, the defect's charge seems to go from +2 to +1, then 0, then −1. (+2/+1) isn't settled, and came out 0.03 eV above the valence-band top and 0.90 eV below the conduction-band bottom. (+1/0) isn't settled, and came out 0.08 eV above the valence-band top and 0.85 eV below the conduction-band bottom. (0/−1) lies 0.57 eV above the valence-band top and 0.36 eV below the conduction-band bottom.", "Counting from the valence-band top, the study from r²SCAN+rVV10's energies, in HSE06's gap of 1.1 eV, has (+1/0) at 0.26 eV; (0/−1) at 0.65 eV; (−1/−3) at 1.00 eV. That puts (+1/0) 0.80 eV, (0/−1) 0.41 eV and (−1/−3) 0.06 eV below HSE06's conduction-band bottom.", "At a charge of −1, it has 6 Se at 2.48 to 2.53 Å, where As had 6 Se at 2.52 to 2.84 Å. At a charge of 0, with one unpaired electron and 71% of the atoms' spin on one Ru, it has 6 Se at 2.50 to 2.53 Å, where As had 6 Se at 2.52 to 2.84 Å. At a charge of +1, with two unpaired electrons and 44% of the atoms' spin on one Ru, it has 6 Se at 2.48 to 2.52 Å, where As had 6 Se at 2.52 to 2.84 Å. At a charge of +2, with three unpaired electrons and 34% of the atoms' spin on one Ru, it has 6 Se at 2.43 to 2.54 Å, where As had 6 Se at 2.52 to 2.84 Å.", "At a charge of −3 it can rearrange, but the best such structure that was found misses being stable by 0.09 eV where it comes nearest: it has 6 Se at 2.45 to 2.52 Å, where As had 6 Se at 2.52 to 2.84 Å, and lies 0.3 Å off the site.", "The defect's own relaxation in DD-RSH-CAM gained 0.02 eV at +2, 0.03 eV at +1, 0.02 eV at 0, 0.03 eV at −1, 0.05 eV at −2 and 0.06 eV at −3. At a charge of +2 and +1 a carrier has a wide orbital, which in so small a cell gains up to 0.10 eV too much by exchange with itself, so it may be bound that much less.", "At a charge of −1 the defect can capture a hole from the valence-band top, which frees 0.57 eV. The atoms then move, by 1.4 amu^½ Å in mass-weighted distance, and give 0.12 eV to phonons, so the emission peaks at 0.45 eV. Of that relaxation, 0.07 eV is the correction for the cell's size, mostly for the ions' polarisation beyond it. The motion and its forces are only those within the cell. They relax too little within the cell for the phonons' energy to be told from noise, but by a classical estimate the band is 0.19 eV wide at half its height at 300 K. As it came, that energy is 23 meV, for a Huang–Rhys factor of 5.2, which is only for information. The two states' parabolas cross 0.42 eV up, which is the classical barrier to capture without light. Any error in DD-RSH-CAM's gap passes into these energies. This isn't the light of a transition within Ru's own d or f shells, which wasn't calculated. With so little relaxation the barrier can't be told from noise either. This hybrid's light, as it's calculated here, wasn't checked against measurement.", "Where Ru has a partly filled d or f shell, its levels are less sure, since its starting structures and spins come from semilocal functionals, and a hybrid too can misplace such a shell. That near the valence-band top, and at so high a charge, (+2/+1) may not lie in the gap at all, given the error of the correction for the cell's size."]}, "run_times": ["HSE06 single point, with a search for lower states, in our DFT code, 2 runs (50 atoms): 225 to 745 s each on 8 vCPUs (AMD EPYC, Intel Xeon).", "HSE06 relaxation, with a search for lower states, in our DFT code, 8 runs (50 atoms): 199 to 3,191 s each on 8 vCPUs (AMD EPYC, Intel Xeon).", "HSE06 band edges of the host in our DFT code, 2 runs (10 atoms): 55 to 75 s each on 16 vCPUs (Intel Xeon).", "HSE06 relaxation of the host's own cell in our DFT code (10 atoms): 69 s on 8 vCPUs (AMD EPYC).", "DD-RSH-CAM single point, with a search for lower states, in our DFT code, 2 runs (50 atoms): 392 to 1,365 s each on 8 vCPUs (Intel Xeon).", "DD-RSH-CAM relaxation, with a search for lower states, in our DFT code, 8 runs (50 atoms): 238 to 2,096 s each on 8 vCPUs (AMD EPYC, Intel Xeon).", "DD-RSH-CAM band edges of the host in our DFT code, 2 runs (10 atoms): 70 to 75 s each on 16 vCPUs (AMD EPYC, Intel Xeon).", "DD-RSH-CAM relaxation of the host's own cell in our DFT code (10 atoms): 66 s on 8 vCPUs (AMD EPYC).", "HSE06 single point of a reference in our DFT code, 2 runs (2 atoms): 35 to 110 s each on 8 vCPUs (AMD EPYC, Intel Xeon).", "r²SCAN+rVV10 single point, with a search for lower states, in our DFT code, 5 runs (50 atoms): 43 to 195 s each on 8 vCPUs (AMD EPYC, Intel Xeon).", "r²SCAN+rVV10 single point of a reference in our DFT code, 2 runs (2 atoms): 4 to 7 s each on 8 vCPUs (AMD EPYC, Intel Xeon).", "G₀W₀ of the host in our DFT code (10 atoms): 166 s on 16 vCPUs (Intel Xeon).", "G₀W₀ of a doped supercell in our DFT code (50 atoms): 63 s on 16 vCPUs (Intel Xeon)."]}